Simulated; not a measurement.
{"series": "CH2OH*, on the clean faces of conductors", "what_changes": "the face", "about": "These values are gathered from the members' own records, and the series may have further members that aren't given here. A pair of members is compared in the methods that have both. The methods disagree on it if two put it in opposite orders, each by more than any stated margin, and it's otherwise too close to tell if one is within that margin. Signs are counted likewise. A percentage is null where the mean size is within the margin. Agreement between methods doesn't show that they're right.", "quantities": [{"quantity": "the energy of CH4(g) + H2O(g) → CH2OH* + 1.5 H2(g), in eV", "methods_and_checks": ["Plane-wave PAW DFT. rev-vdW-DF2 made the structures and vibrations, from starts that learned potentials proposed, and r²SCAN+rVV10, optB88-vdW and RPBE are single points on those structures. optB88-vdW is close kin to rev-vdW-DF2, so their agreement shows little, and RPBE has no dispersion, so it binds large fragments too weakly. A star marks what is adsorbed. Each fragment is alone in its cell on a clean face, where a film that grows is crowded and rough. Energies are electronic, with no zero-point energy unless they say so. Against 9 binding energies of H, O and small molecules on Ru, Rh and Ir, derived from measurements, the mean absolute error was 0.33 eV (29% of the mean size) in rev-vdW-DF2, 0.49 (43%) in r²SCAN+rVV10, 0.33 (29%) in optB88-vdW and 0.29 (25%) in RPBE. In rev-vdW-DF2, all of them were too strong. RPBE's error is mostly that of NH₃ and two alkanes, which it binds too weakly or not at all. In rev-vdW-DF2, 7 differences between them of over 0.2 eV (0.61 on average) were 25% off, and 100% had the right sign. So rev-vdW-DF2 missed our pass mark (0.2 eV and 25%, with differences under 50% off and 85% right in sign). Trends between faces are barely tested. No measured case had a halogen, a precursor or a large ligand, or was on Mo or a compound."], "members": [{"member": "Al₃Sc(111)", "rev-vdW-DF2": 0.85, "r²SCAN+rVV10": 0.9, "optB88-vdW": 0.79, "RPBE": 1.56}, {"member": "Al₃Ta(110)", "rev-vdW-DF2": 0.76, "r²SCAN+rVV10": 0.84, "optB88-vdW": 0.67, "RPBE": 1.35}, {"member": "Al₃Ti(110)", "rev-vdW-DF2": 0.98, "r²SCAN+rVV10": 1.05, "optB88-vdW": 0.89, "RPBE": 1.57}, {"member": "C49-TiSi₂(021)", "rev-vdW-DF2": 0.47, "r²SCAN+rVV10": 0.47, "optB88-vdW": 0.45, "RPBE": 1.26}, {"member": "C54-TiSi₂(111)", "rev-vdW-DF2": 1.15, "r²SCAN+rVV10": 1.22, "optB88-vdW": 1.11, "RPBE": 1.81}, {"member": "C54-TiSi₂(131)", "rev-vdW-DF2": 0.45, "r²SCAN+rVV10": 0.47, "optB88-vdW": 0.39, "RPBE": 1.2}, {"member": "Co(0001)", "rev-vdW-DF2": 1.18, "r²SCAN+rVV10": 1.16, "optB88-vdW": 1.2, "RPBE": 2.09}, {"member": "CoAl(110)", "rev-vdW-DF2": 0.82, "r²SCAN+rVV10": 0.79, "optB88-vdW": 0.88, "RPBE": 1.67}, {"member": "CoSi(100)", "rev-vdW-DF2": 0.95, "r²SCAN+rVV10": 0.9, "optB88-vdW": 0.9, "RPBE": 1.64}, {"member": "CoSi₂(110)", "rev-vdW-DF2": 0.8, "r²SCAN+rVV10": 0.81, "optB88-vdW": 0.73, "RPBE": 1.57}, {"member": "CoSi₂(111)", "rev-vdW-DF2": 1.14, "r²SCAN+rVV10": 1.16, "optB88-vdW": 1.1, "RPBE": 1.72}, {"member": "CsCl-type RuSi(110)", "rev-vdW-DF2": 1.33, "r²SCAN+rVV10": 1.41, "optB88-vdW": 1.32, "RPBE": 2.11}, {"member": "Cu(111)", "rev-vdW-DF2": 1.86, "r²SCAN+rVV10": 1.76, "optB88-vdW": 1.84, "RPBE": 2.64}, {"member": "D0₂₃-ZrAl₃(110)", "rev-vdW-DF2": 0.57, "r²SCAN+rVV10": 0.6, "optB88-vdW": 0.49, "RPBE": 1.17}, {"member": "HfN(100)", "rev-vdW-DF2": 0.43, "r²SCAN+rVV10": 0.29, "optB88-vdW": 0.27, "RPBE": 1.11}, {"member": "HfSi(210)", "rev-vdW-DF2": 0.96, "r²SCAN+rVV10": 1.02, "optB88-vdW": 0.9, "RPBE": 1.67}, {"member": "Ir(100)", "note": "In DFT 1 of its 3 starts didn't stay whole, and the lowest of those became CHOH* + H*, so this minimum may be a high and short-lived one, whose energy is no guide to how strongly the face binds it.", "rev-vdW-DF2": 0.57, "r²SCAN+rVV10": 0.52, "optB88-vdW": 0.56, "RPBE": 1.4}, {"member": "Ir(111)", "rev-vdW-DF2": 0.74, "r²SCAN+rVV10": 0.68, "optB88-vdW": 0.73, "RPBE": 1.61}, {"member": "Ir(211)", "note": "In DFT 1 of its 4 starts didn't stay whole, and the lowest of those became CHOH* + H*, so this minimum may be a high and short-lived one, whose energy is no guide to how strongly the face binds it.", "rev-vdW-DF2": 0.23, "r²SCAN+rVV10": 0.16, "optB88-vdW": 0.24, "RPBE": 1.02}, {"member": "IrAl(110)", "rev-vdW-DF2": 0.71, "r²SCAN+rVV10": 0.72, "optB88-vdW": 0.69, "RPBE": 1.47}, {"member": "IrSi(011)", "rev-vdW-DF2": 0.8, "r²SCAN+rVV10": 0.69, "optB88-vdW": 0.83, "RPBE": 1.6}, {"member": "MnP-type RhSi(011)", "rev-vdW-DF2": 0.87, "r²SCAN+rVV10": 0.91, "optB88-vdW": 0.81, "RPBE": 1.4}, {"member": "Mo(110)", "rev-vdW-DF2": 0.48, "r²SCAN+rVV10": 0.46, "optB88-vdW": 0.48, "RPBE": 1.33}, {"member": "Mo(111)", "rev-vdW-DF2": 0.5, "r²SCAN+rVV10": 0.46, "optB88-vdW": 0.49, "RPBE": 1.3}, {"member": "Mo(321)", "rev-vdW-DF2": 0.3, "r²SCAN+rVV10": 0.24, "optB88-vdW": 0.29, "RPBE": 0.98}, {"member": "Mo₃Si(110)", "rev-vdW-DF2": 0.86, "r²SCAN+rVV10": 0.92, "optB88-vdW": 0.83, "RPBE": 1.6}, {"member": "Mo₅Si₃(110)", "rev-vdW-DF2": 0.87, "r²SCAN+rVV10": 0.95, "optB88-vdW": 0.82, "RPBE": 1.71}, {"member": "NbSi₂(10-12)", "rev-vdW-DF2": 0.64, "r²SCAN+rVV10": 0.65, "optB88-vdW": 0.59, "RPBE": 1.45}, {"member": "Ni(111)", "rev-vdW-DF2": 1.19, "r²SCAN+rVV10": 1.15, "optB88-vdW": 1.2, "RPBE": 2.09}, {"member": "NiAl(100)", "rev-vdW-DF2": 0.03, "r²SCAN+rVV10": -0.02, "optB88-vdW": -0.06, "RPBE": 0.73}, {"member": "NiAl(110)", "rev-vdW-DF2": 1.3, "r²SCAN+rVV10": 1.3, "optB88-vdW": 1.26, "RPBE": 2.04}, {"member": "NiSi(010)", "rev-vdW-DF2": 0.32, "r²SCAN+rVV10": 0.2, "optB88-vdW": 0.32, "RPBE": 1.17}, {"member": "NiSi(111)", "rev-vdW-DF2": 0.53, "r²SCAN+rVV10": 0.5, "optB88-vdW": 0.5, "RPBE": 1.23}, {"member": "NiSi₂(111)", "rev-vdW-DF2": 0.82, "r²SCAN+rVV10": 0.82, "optB88-vdW": 0.76, "RPBE": 1.37}, {"member": "Ni₂Al₃(10-11)", "rev-vdW-DF2": 0.17, "r²SCAN+rVV10": 0.15, "optB88-vdW": 0.08, "RPBE": 0.8}, {"member": "Pt(111)", "rev-vdW-DF2": 0.8, "r²SCAN+rVV10": 0.78, "optB88-vdW": 0.75, "RPBE": 1.5}, {"member": "PtSi(011)", "rev-vdW-DF2": 0.52, "r²SCAN+rVV10": 0.47, "optB88-vdW": 0.48, "RPBE": 1.04}, {"member": "Rh(100)", "rev-vdW-DF2": 0.79, "r²SCAN+rVV10": 0.76, "optB88-vdW": 0.76, "RPBE": 1.62}, {"member": "Rh(111)", "rev-vdW-DF2": 0.9, "r²SCAN+rVV10": 0.87, "optB88-vdW": 0.87, "RPBE": 1.75}, {"member": "Rh(211)", "rev-vdW-DF2": 0.56, "r²SCAN+rVV10": 0.53, "optB88-vdW": 0.54, "RPBE": 1.35}, {"member": "RhAl(110)", "rev-vdW-DF2": 0.99, "r²SCAN+rVV10": 1.03, "optB88-vdW": 0.95, "RPBE": 1.75}, {"member": "Ru(0001)", "rev-vdW-DF2": 0.78, "r²SCAN+rVV10": 0.74, "optB88-vdW": 0.83, "RPBE": 1.71}, {"member": "Ru(10-11)", "rev-vdW-DF2": 0.57, "r²SCAN+rVV10": 0.51, "optB88-vdW": 0.62, "RPBE": 1.49}, {"member": "Ru(10-15)", "rev-vdW-DF2": 0.36, "r²SCAN+rVV10": 0.32, "optB88-vdW": 0.35, "RPBE": 1.15}, {"member": "RuAl(100)", "rev-vdW-DF2": 0.53, "r²SCAN+rVV10": 0.68, "optB88-vdW": 0.42, "RPBE": 1.12}, {"member": "RuAl(110)", "rev-vdW-DF2": 0.89, "r²SCAN+rVV10": 0.88, "optB88-vdW": 0.95, "RPBE": 1.76}, {"member": "ScSi(010)", "rev-vdW-DF2": 0.58, "r²SCAN+rVV10": 0.62, "optB88-vdW": 0.45, "RPBE": 1.2}, {"member": "TaSi₂(10-12)", "rev-vdW-DF2": 0.62, "r²SCAN+rVV10": 0.61, "optB88-vdW": 0.57, "RPBE": 1.45}, {"member": "TiN(100)", "rev-vdW-DF2": 1.2, "r²SCAN+rVV10": 1.13, "optB88-vdW": 1.06, "RPBE": 1.93}, {"member": "Ti₅Si₃(0001)", "note": "It has no spin in r²SCAN+rVV10, which would make the slab a stronger magnet. Its energy includes rev-vdW-DF2's change with spin less the clean slab's, of -0.03 eV. It had the program's warning on its electronic state: unconfirmed state.", "rev-vdW-DF2": -0.32, "r²SCAN+rVV10": -0.32, "optB88-vdW": -0.3, "RPBE": 0.64}, {"member": "ZrSi₂(021)", "rev-vdW-DF2": 0.3, "r²SCAN+rVV10": 0.29, "optB88-vdW": 0.27, "RPBE": 1.07}, {"member": "hexagonal MoSi₂(10-11)", "note": "It moves an atom of the slab by 0.88 Å, so it doesn't simply lie on the face as that was cut.", "rev-vdW-DF2": 0.79, "r²SCAN+rVV10": 0.72, "optB88-vdW": 0.75, "RPBE": 1.59}, {"member": "tetragonal MoSi₂(110)", "rev-vdW-DF2": 1.01, "r²SCAN+rVV10": 1.14, "optB88-vdW": 0.93, "RPBE": 1.76}, {"member": "tetragonal MoSi₂(112)", "rev-vdW-DF2": 0.64, "r²SCAN+rVV10": 0.68, "optB88-vdW": 0.59, "RPBE": 1.14}, {"member": "tetragonal WSi₂(112)", "rev-vdW-DF2": 0.59, "r²SCAN+rVV10": 0.61, "optB88-vdW": 0.54, "RPBE": 1.09}, {"member": "β-Mo₂N(001)", "note": "It had the program's warning on its electronic state: density in vacuum.", "rev-vdW-DF2": 0.48, "r²SCAN+rVV10": 0.46, "optB88-vdW": 0.42, "RPBE": 1.34}, {"member": "γ-TiAl(110)", "rev-vdW-DF2": 1.09, "r²SCAN+rVV10": 1.17, "optB88-vdW": 0.99, "RPBE": 1.65}, {"member": "δ-Ni₂Si(100)", "rev-vdW-DF2": 1.06, "r²SCAN+rVV10": 1.04, "optB88-vdW": 1.05, "RPBE": 1.79}, {"member": "ε-TaN(10-11)", "rev-vdW-DF2": -0.01, "r²SCAN+rVV10": -0.05, "optB88-vdW": -0.05, "RPBE": 0.87}, {"member": "η₂-CuAl(001)", "rev-vdW-DF2": 0.33, "r²SCAN+rVV10": 0.41, "optB88-vdW": 0.22, "RPBE": 1.03}, {"member": "θ-CuAl₂(001)", "rev-vdW-DF2": 0.78, "r²SCAN+rVV10": 0.85, "optB88-vdW": 0.68, "RPBE": 1.36}, {"member": "θ-CuAl₂(101)", "rev-vdW-DF2": 1.01, "r²SCAN+rVV10": 1.01, "optB88-vdW": 0.93, "RPBE": 1.72}], "agreement": {"margin": 0.05, "all methods but RPBE": {"on_each_member's_sign": {"agree": 60, "disagree": 0, "too_close_to_tell": 2}, "on_each_pair's_order": {"agree": 1580, "disagree": 48, "too_close_to_tell": 263}}, "all methods": {"on_each_member's_sign": {"agree": 59, "disagree": 2, "too_close_to_tell": 1}, "on_each_pair's_order": {"agree": 1438, "disagree": 143, "too_close_to_tell": 310}}, "r²SCAN+rVV10 against rev-vdW-DF2": {"on_each_member's_sign": {"agree": 60, "disagree": 0, "too_close_to_tell": 2}, "on_each_pair's_order": {"agree": 1643, "disagree": 3, "too_close_to_tell": 245}, "mean_difference": -0.00355, "mean_absolute_difference_as_percent_of_the_mean_size": 6.4, "mean_absolute_difference_in_changes_between_members_as_percent_of_their_mean_size": 16.6}, "optB88-vdW against rev-vdW-DF2": {"on_each_member's_sign": {"agree": 60, "disagree": 0, "too_close_to_tell": 2}, "on_each_pair's_order": {"agree": 1642, "disagree": 2, "too_close_to_tell": 247}, "mean_difference": -0.0403, "mean_absolute_difference_as_percent_of_the_mean_size": 6.9, "mean_absolute_difference_in_changes_between_members_as_percent_of_their_mean_size": 13.1}, "RPBE against rev-vdW-DF2": {"on_each_member's_sign": {"agree": 59, "disagree": 1, "too_close_to_tell": 2}, "on_each_pair's_order": {"agree": 1504, "disagree": 77, "too_close_to_tell": 310}, "mean_difference": 0.739, "mean_absolute_difference_as_percent_of_the_mean_size": 101.6, "mean_absolute_difference_in_changes_between_members_as_percent_of_their_mean_size": 33.2}}}]}